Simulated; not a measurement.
{"formula": "TiIrSb", "space_group": "F-43m", "property": "spin–orbit splittings at the band edges", "method": {"name": "r²SCAN with spin–orbit coupling", "program": "dft", "known_error": "In our tests on 11 semiconductors with no atom heavier than tellurium, r²SCAN's split-off energies were typically 5% under the measured ones (in Carrier and Wei, arXiv:cond-mat/0403409), while its gaps are usually too narrow, and its spin splittings have had only one test against measurement (Sakano et al., arXiv:1205.3005)."}, "notes": ["The bands, and so the gap, were made self-consistent with spin–orbit coupling, with no atom moved.", "The remaining notes are on the crystal's structure and ground state.", "With spin–orbit coupling a gap in r²SCAN is usually too narrow, so it needn't be nearer the real one than the gap without."], "caution": "The crystal's structure or ground state is in some doubt; see the notes after the results.", "values": {"r²SCAN_gap_without_the_coupling_eV": 1.07, "r²SCAN_gap_with_the_coupling_eV": 0.94, "valence_top_at": "Γ", "conduction_bottom_at": "X", "valence_split_off_energy_eV": 0.51, "valence_spin_splitting_meV": 0, "conduction_spin_splitting_meV": 0, "conduction_spin_splitting_coefficient_α_eV_Å": "under 0.05"}, "measured": ["Measured: optical gap 2.4 eV (diffuse reflectance)."], "structure": {"cell": {"a": 6.137}, "sites": [["Ti", "4a", 0, 0, 0], ["Ir", "4c", 0.25, 0.25, 0.25], ["Sb", "4b", 0.5, 0.5, 0.5]], "relaxed_in": "r²SCAN", "starting_structure": "a calculated one from the Alexandria database"}, "ground_state": {"method": "r²SCAN", "program": "dft", "energy_above_hull_meV_per_atom": 0, "magnetic_order": "none"}, "notes_on_the_results": {"notes": ["Without the coupling, the valence edge at Γ is a threefold level. With it, the edge there is fourfold, counting spins, and a twofold level lies 509 meV lower, which is the split-off energy.", "Without the coupling, the conduction edge isn't a threefold level that lies clear of the other bands, so it gets no split-off energy.", "Spins at the valence edge: the band's two branches lie within 1 meV of each other. At Γ the level is fourfold, or nearly, so no one linear coefficient describes it.", "Spins at the conduction edge: the band's two branches lie within 1 meV of each other. Near X they have no splitting that is linear in k, or one with a coefficient under 0.05 eV Å. The fit gives about 0.005, which is too small to be resolved here.", "The remaining notes are on the crystal's structure and ground state.", "Without spin–orbit coupling, a narrow gap in r²SCAN of a compound of Sb, Te, Hg or Tl can be too wide as well as too narrow."]}, "run_times": {"this_property": ["r²SCAN+SOC single point with band energies (3 atoms, 6×6×6 k-mesh, with a search for the band edges over many further k-points): 16 s on 4 vCPUs (Intel Xeon)."]}}